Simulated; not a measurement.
{"formula": "NaGa3O2F6", "space_group": "P-3m1", "property": "refractive index and optical absorption", "method": {"name": "r²SCAN by independent particles, moved to HSE06's gap, without excitons, local fields, phonons or spin–orbit coupling", "program": "dft", "known_error": "In our tests on 54 crystals with direct gaps over 1.2 eV, it missed the refractive index measured below the gap by 3% on average, while Abbe numbers were about a quarter too high, and absorption near the edge was often only half the measured."}, "notes": ["The onsets share the error of HSE06's gap. In our tests on 19 crystals other than halides to which it gave over 6 eV, HSE06 missed the measured gap, mostly an edge of absorption, by 0.65 eV on average, and was usually too narrow.", "The remaining notes are on the crystal's structure and ground state.", "The gap of a halide in r²SCAN is typically 25 to 35% too narrow, by our tests."], "structure": {"cell": {"a": 5.802, "c": 5.154}, "sites": [["Na", "1a", 0, 0, 0], ["Ga", "3f", 0.5, 0, 0.5], ["O", "2d", "1/3", "2/3", 0.3307], ["F", "6i", 0.1715, 0.8285, 0.7108]], "relaxed_in": "r²SCAN", "starting_structure": "a calculated one, made by putting other elements into a structure from the Materials Project or the Crystallography Open Database and relaxing it with the learned potential PET-OMat"}, "values": {"refractive_index_at_long_wavelengths": 1.5, "electronic_permittivity": 2.25, "refractive_index_at_589_nm": 1.51, "refractive_index_at_589_nm_by_polarisation": {"across c": 1.53, "along c": 1.47}, "birefringence_at_long_wavelengths": 0.053, "birefringence_at_589_nm": 0.055, "abbe_number": 75, "onset_of_direct_absorption_at_1_per_μm_eV": 6.82, "onset_above_band_gap_eV": 0.55, "onset_of_direct_absorption_at_10_per_μm_eV": 7.81, "direct_absorption_at_589_nm_per_μm": 0, "efficiency_of_an_ideal_solar_cell_0.5_μm_thick_by_direct_absorption_percent": 0.0}, "ground_state": {"method": "r²SCAN", "program": "dft", "energy_above_hull_meV_per_atom": 39, "magnetic_order": "none"}, "notes_on_the_results": {"notes": ["Every transition is moved up by 1.29 eV, which makes the least direct gap 6.28 eV, as in HSE06. That is also its band gap, to within 0.02 eV.", "The transition across r²SCAN's least direct gap, at Γ, is forbidden or nearly so: its Kane energy 2|p|²/m is under 0.01 eV. The first transition at that point whose mean Kane energy is 1 eV or more lies 0.49 eV higher.", "Direct absorption that is under 1 per μm, but can still matter in a thick piece, begins at the least direct gap of 6.28 eV.", "Some polarisation reaches 1 per μm at 6.77 eV, and at 7.68 eV all of them do, a spread of 0.90 eV. By axis, it is first reached at 7.68 eV across c and 6.77 eV along c.", "Up to 13 eV, the mean ε₂, smoothed by 0.1 eV, has peaks of 1.4 at 9.7 eV, 1.3 at 10.7 eV and 2.2 at 12.1 eV."]}, "run_times": {"this_property": ["HSE06 single point (12 atoms, 48 k-points): 8 s on 16 vCPUs (Intel Xeon).", "r²SCAN single point with independent-particle optics (12 atoms, 150 k-points, 85 bands, k·p interpolation between the k-points): 76 s on 4 vCPUs (Intel Xeon).", "r²SCAN single point with independent-particle optics (12 atoms, 150 k-points, 1 k-point for the optics, 23 empty bands): 17 s on 4 vCPUs (Intel Xeon).", "Together these used 8.3 vCPU-minutes."]}}